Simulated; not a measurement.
{"formula": "TiFe3C", "space_group": "Pm-3m", "property": "orbital make-up of the electronic states", "method": {"name": "r²SCAN, with Löwdin's projections of the states", "program": "our DFT code", "known_error": "In our tests on 61 crystals, our DFT code and VASP agreed within 0.05 eV on a centre and 1 point on a share nine times in ten, but another choice of orbitals often changes a share by 10 to 60% of itself, and typically moves a centre by 0.1 eV, or by 0.3 for an early metal's d and 0.7 for a metal's p."}, "notes": ["Our DFT code projects the states on free atoms' orbitals, made orthogonal by Löwdin's method, and our own script averages over energy, so counts and shares are approximate.", "A shell's centre is the mean energy of the middle 80% of its filled states, over all its element's atoms, and its marks are the means around their 10% and 90% points. Its count includes its share of the bonds, so a formally empty shell has one too.", "Energies are from the Fermi level, and states are counted down to −12 eV, or −17 for Ti 3d and C 2p. A shell may have gaps between its marks, so its centre is a mean and needn't be a level. Weight in a distant band can pull a mark far out, and the centre too.", "Densities of states are of both spins, and are converged to about 5%, except beside narrow peaks and in dips. Those at the Fermi level are averaged over about 0.1 eV, so beside a steep edge they take in its tail.", "The rest of the states lies in shells that aren't named, such as most elements' outer s, or in no orbital, as between the atoms. Most metals' empty p shells aren't projected on, so their neighbours' counts and shares take in part of that weight.", "The remaining notes are on the crystal's structure and ground state.", "r²SCAN can give a metal moments that are too large, or that the real one lacks, and can choose the wrong order."], "caution": "The crystal's structure or ground state is in some doubt; see the notes after the results.", "structure": {"cell": {"a": 3.829}, "sites": [["Ti", "1a", 0, 0, 0], ["Fe", "3c", 0, 0.5, 0.5], ["C", "1b", 0.5, 0.5, 0.5]], "relaxed_in": "r²SCAN", "starting_structure": "a calculated one from the Alexandria database"}, "values": {"filled_shells": {"Ti 3d": {"electrons_per_atom": 2.8, "centre_eV": -1.85, "lower_mark_eV": -4.2, "upper_mark_eV": -0.5}, "Fe 3d": {"electrons_per_atom": 6.7, "centre_eV": -2.43, "lower_mark_eV": -4.8, "upper_mark_eV": -0.6}, "C 2p": {"electrons_per_atom": 3.6, "centre_eV": -5.3, "lower_mark_eV": -6.9, "upper_mark_eV": -2.1}}, "states_at_the_fermi_level_per_eV_per_atom": 0.45, "mean_states_per_eV_per_atom_in_ranges_from_the_fermi_level": {"−1.5 to 0 eV": 1.09, "−0.3 to 0 eV": 0.57, "0 to 0.3 eV": 0.33, "0 to 1.5 eV": 0.62}, "shares_at_the_fermi_level_percent": {"Fe 3d": 77, "Ti 3d": 16, "C 2p": 1, "the rest": 6}, "states_at_the_fermi_level_per_eV_per_atom_of_its_element": {"Ti 3d": 0.37, "Fe 3d": 0.58, "C 2p": 0.03}}, "ground_state": {"method": "r²SCAN", "program": "our DFT code", "energy_above_hull_meV_per_atom": 348, "magnetic_order": "ferrimagnetic"}, "notes_on_the_results": {"notes": ["Within 1.5 eV of the Fermi level the density of states, per eV and atom and averaged over about 0.1 eV, is highest (1.58) at −0.85 eV. Within 1.5 eV of the Fermi level it is lowest (0.24) at +0.45 eV.", "The remaining notes are on the crystal's structure and ground state.", "A non-collinear magnetic order, of which none was calculated, is likely to be lower.", "In its magnetic order, a distortion strains the crystal by up to 0.5%, which is averaged out in the structure that is given."]}, "run_times": {"this_property": ["Our DFT code, r²SCAN single point with density of states (5 atoms, 9×9×9 k-mesh, 17×17×17 k-mesh for the density of states, spin-polarised): 22 s on 16 vCPUs (Intel Xeon)."]}}